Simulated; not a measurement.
{"formula": "Nd2CuGe2O8", "space_group": "Cm", "property": "refractive index and optical absorption", "method": {"name": "r²SCAN by independent particles, moved to HSE06's gap, without excitons, local fields, phonons or spin–orbit coupling", "program": "our DFT code", "known_error": "We have no test on magnets or with 4f electrons held in the core, and in our tests on 54 other crystals with direct gaps over 1.2 eV, it missed the refractive index measured below the gap by 3% on average."}, "notes": ["The onsets share the error of HSE06's gap. In our tests on nine magnetic oxides of copper, HSE06's gap was always wider than the measured one, by 1.4 eV on average.", "Coordinates of k are in the reciprocal axes of the conventional cell.", "The remaining notes are on the crystal's structure and ground state.", "Nd is calculated as trivalent, with its 4f electrons held in the core, so their moment and levels are left out. Its PAW file is pslibrary's, regenerated with an added f projector that was set by agreement with VASP.", "r²SCAN can choose the wrong magnetic order, or give one to a crystal that really has none."], "caution": "Some of these results are doubtful; see the notes after them.", "values": {"refractive_index_at_long_wavelengths": 1.86, "electronic_permittivity": 3.46, "refractive_index_at_589_nm": 1.89, "refractive_index_at_589_nm_by_polarisation": {"at 47° from a": 1.83, "at 17° from c": 1.9, "along b": 1.93}, "birefringence_at_long_wavelengths": 0.087, "birefringence_at_589_nm": 0.098, "abbe_number": 44, "onset_of_direct_absorption_at_1_per_μm_eV": 4.08, "onset_above_band_gap_eV": 0.12, "onset_of_direct_absorption_at_10_per_μm_eV": 4.09, "direct_absorption_at_589_nm_per_μm": 0, "efficiency_of_an_ideal_solar_cell_0.5_μm_thick_by_direct_absorption_percent": 0.0}, "structure": {"cell": {"a": 9.815, "b": 15.352, "c": 5.165, "beta": 120.6}, "sites": [["Nd", "4b", 0, 0.1204, 0], ["Nd", "4b", 0.0012, 0.3789, 0.4814], ["Cu", "4b", 0.2084, 0.2932, 0.1807], ["Ge", "2a", 0.2444, 0, 0.7808], ["Ge", "2a", 0.7373, 0, 0.1812], ["Ge", "4b", 0.2586, 0.2106, 0.7304], ["O", "2a", 0.0764, 0, 0.818], ["O", "2a", 0.4082, 0, 0.1457], ["O", "2a", 0.5792, 0, 0.8047], ["O", "2a", 0.9089, 0, 0.1524], ["O", "4b", 0.0963, 0.241, 0.3703], ["O", "4b", 0.2301, 0.4064, 0.3763], ["O", "4b", 0.2431, 0.0924, 0.5689], ["O", "4b", 0.2471, 0.1731, 0.0477], ["O", "4b", 0.253, 0.3257, 0.8816], ["O", "4b", 0.4384, 0.2319, 0.7444]], "relaxed_in": "r²SCAN", "starting_structure": "a calculated one from the Materials Project"}, "ground_state": {"method": "r²SCAN", "program": "our DFT code", "energy_above_hull_meV_per_atom": 0, "magnetic_order_without_4f_moments": "antiferromagnetic"}, "notes_on_the_results": {"notes": ["Every transition is moved up by 2.27 eV, which makes the least direct gap 4.08 eV, as in HSE06. The band gap in HSE06 is 3.96 eV, and without phonons nothing is absorbed between the two.", "The transition across r²SCAN's least direct gap, at the zone-boundary point k = (0, 0, 0.5), is weak: its Kane energy 2|p|²/m is 0.03 eV, as a mean over polarisations. No transition at that point up to 3.0 eV higher has a mean Kane energy of 1 eV. But absorption is strong just above that gap, so the transition across the least direct gap doesn't describe the edge.", "Up to 11 eV, the mean ε₂, smoothed, has a peak of 0.82 at 5.5 eV.", "The shift exceeds the gap that it corrects, so the strength of the absorption near the edge is uncertain. Where that absorption is strong, the index is uncertain too, even at long wavelengths. In a magnet one shift for all transitions is crude, and those within an ion's own shell, which colour many such crystals, are missing. The 4f electrons of Nd are held in the core, so every transition from or to them is missing, and the real crystal can absorb light below these onsets.", "The remaining notes are on the crystal's structure and ground state.", "Without a U, the gap in r²SCAN of a compound with moments on an open d shell can be several times too narrow."]}, "run_times": {"this_property": ["Our DFT code, HSE06 single point with band energies (26 atoms, 36 k-points, bands at 5 k-points, spin-polarised): 20 min on 16 vCPUs (AMD EPYC).", "Our DFT code, r²SCAN single point with independent-particle optics, 2 runs (26 atoms, 112 k-points, spin-polarised): 2.8 min (1 k-point for the optics, 57 empty bands) and 21 min (94 empty bands) on 16 vCPUs (AMD EPYC).", "Together these used 12 vCPU-hours."]}}